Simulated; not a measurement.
{"formula": "Cs2AgBiBr6", "space_group": "Fm-3m", "property": "relaxed structure and ground state", "method": {"name": "revPBE", "program": "dft", "in_general": "The crystal is relaxed with density functional theory in a plane-wave PAW code, using revPBE, a GGA functional, with spin. DFT starts from a learned potential's guess (PET-MAD or PET-OMat) where that lies near the starting structure, and from the starting structure too where the guess goes far. A few collinear magnetic orders are tried wherever a moment survives, and the relaxation keeps the starting symmetry unless such an order lowers it. All this is at 0 K, for perfectly ordered crystals, without zero-point energy, spin–orbit coupling, a Hubbard U or long-range dispersion forces.", "caveats": ["Spin–orbit coupling, which is left out, may narrow or close this gap. In our tests on 266 insulators with bismuth, pooled over methods from PBE and r²SCAN to hybrids and G₀W₀, it took 0.45 eV off the gap in the median, and up to 1.7."]}, "structure": {"cell": {"a": 11.727}, "sites": [["Cs", "8c", 0.25, 0.25, 0.25], ["Ag", "4a", 0, 0, 0], ["Bi", "4b", 0.5, 0.5, 0.5], ["Br", "24e", 0.2515, 0, 0]], "relaxed_in": "revPBE", "starting_structure": "a calculated one from the Materials Project", "before_relaxation": {"space_group": "Fm-3m", "cell": {"a": 11.488}, "sites": [["Cs", "8c", 0.25, 0.25, 0.25], ["Ag", "4a", 0, 0, 0], ["Bi", "4b", 0.5, 0.5, 0.5], ["Br", "24e", 0.2492, 0, 0]]}}, "values": {"volume_Å3_per_atom": 40.32, "density_g_per_cm3": 4.37, "formation_energy_eV_per_atom": -1.13, "band_gap_eV": 1.51, "least_direct_gap_eV": 2.33, "magnetic_order": "none"}, "notes_on_the_results": {"notes": ["Relaxed Cs₂AgBiBr₆: space group Fm-3m, 10 atoms in the primitive cell, 40.32 Å³ per atom, 4.37 g/cm³", "Neighbours: Cs has 12 Br at 4.15 Å [CsBr₁₂ cuboctahedron]. Ag has 6 Br at 2.95 Å [AgBr₆ octahedron]. Bi has 6 Br at 2.91 Å [BiBr₆ octahedron]. Br has 1 Bi at 2.91 Å, 1 Ag at 2.95 Å (Bi–Br–Ag 180°) and 4 Cs at 4.15 Å.", "Formation energy: −1.130 eV per atom, from bcc Cs (space group Im-3m), fcc Ag (space group Fm-3m), rhombohedral Bi (space group R-3m) and solid Br₂ (space group Cmce).", "Magnetism: no moments survive from a start with parallel spins.", "Band gap (revPBE): 1.51 eV, indirect, from X to L. The least direct gap is 2.33 eV, at a point near k = (0.65, 0.53, 0.3). Spin–orbit coupling, which is left out, may narrow or close this gap. In our tests on 266 insulators with bismuth, pooled over methods from PBE and r²SCAN to hybrids and G₀W₀, it took 0.45 eV off the gap in the median, and up to 1.7. Here k is in the reciprocal axes of the conventional cell."]}, "run_times": {"this_calculation": ["revPBE single point (10 atoms, 3×3×3 k-mesh, spin-polarised): 7 s on 4 vCPUs (Intel Xeon).", "revPBE relaxation, 2 runs (10 atoms): 12 s (5×5×5 k-mesh, 2 steps) and 29 s (3×3×3 k-mesh, 7 steps) on 4 vCPUs (Intel Xeon).", "revPBE single point with band energies, 3 runs (10 atoms, 3×3×3 k-mesh): from 12 s (bands at 22 k-points) to 19 s (bands at 45 k-points) on 4 vCPUs (Intel Xeon), summing to 46 s.", "Together these used 6.3 vCPU-minutes."]}}